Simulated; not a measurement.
{"formula": "Na3RuH7", "space_group": "P4_2/mnm", "property": "shifts of the vibrations at Γ with pressure", "method": {"name": "harmonic modes at Γ, from force constants by perturbation theory in r²SCAN, in cells with 2% less and more volume, with the shape and atoms relaxed", "program": "The DFT code, with our own scripts for the modes and their slopes", "known_error": "In our tests on 14 insulators without moments, half of 62 measured slopes, all under 10 cm⁻¹ per GPa, were met within 0.4, and nine in ten within 1.1."}, "notes": ["A Grüneisen parameter is −d ln ν/d ln V, and a slope is that times the frequency over the bulk modulus, both at zero pressure and 0 K.", "Under 50 cm⁻¹ neither a Grüneisen parameter nor a slope counts as a value, since a small error in the forces can change them much.", "In our tests, two codes' Grüneisen parameters differed by up to 0.15 for lines above 170 cm⁻¹, and mostly by up to 0.4 for those from 90 to 150, and none under 90 was compared. For a line near 90 cm⁻¹ that pressure softens fast, they were −5.9 and −4.4.", "Polar modes are taken at their transverse frequencies.", "The remaining notes are on the crystal's structure and ground state.", "The gap in r²SCAN is typically 20 to 30% too narrow, by our tests."], "values": {"highest_mode_slope_cm-1_per_GPa": 25.4, "highest_mode_gruneisen_parameter": 0.38, "least_gruneisen_parameter_of_modes_from_50_cm-1": 0.15, "modes": [{"frequency_cm-1": 28, "symmetry": "B1g", "allowed_in": "Raman", "gruneisen_parameter": null, "slope_cm-1_per_GPa": null, "kinetic_energy_and_motion": "Ru 59%, Na 38%; shifts RuH₇ groups"}, {"frequency_cm-1": 61, "symmetry": "Eg", "allowed_in": "Raman", "gruneisen_parameter": 1.1, "slope_cm-1_per_GPa": 2.2, "kinetic_energy_and_motion": "Ru 57%, Na 36%; shifts RuH₇ groups"}, {"frequency_cm-1": 74, "symmetry": "B1u", "allowed_in": "neither Raman nor infrared", "gruneisen_parameter": 1.4, "slope_cm-1_per_GPa": 3.4, "kinetic_energy_and_motion": "Na 48%, Ru 47%"}, {"frequency_cm-1": 86, "symmetry": "Eg", "allowed_in": "Raman", "gruneisen_parameter": 1.8, "slope_cm-1_per_GPa": 4.9, "kinetic_energy_and_motion": "Na 79%, Ru 19%"}, {"frequency_cm-1": 88, "symmetry": "A1g", "allowed_in": "Raman", "gruneisen_parameter": 0.9, "slope_cm-1_per_GPa": 2.6, "kinetic_energy_and_motion": "Ru 67%, Na 29%; shifts RuH₇ groups"}, {"frequency_cm-1": 92, "symmetry": "A2g", "allowed_in": "neither Raman nor infrared", "gruneisen_parameter": 1.2, "slope_cm-1_per_GPa": 3.6, "kinetic_energy_and_motion": "Na 66%, Ru 32%"}, {"frequency_cm-1": 95, "symmetry": "A1u", "allowed_in": "neither Raman nor infrared", "gruneisen_parameter": 3.0, "slope_cm-1_per_GPa": 9.1, "kinetic_energy_and_motion": "Na 95%"}, {"frequency_cm-1": 95, "symmetry": "B1g", "allowed_in": "Raman", "gruneisen_parameter": 0.8, "slope_cm-1_per_GPa": 2.6, "kinetic_energy_and_motion": "Na 90%"}, {"frequency_cm-1": 97, "symmetry": "Eu", "allowed_in": "infrared", "gruneisen_parameter": 0.8, "slope_cm-1_per_GPa": 2.6, "kinetic_energy_and_motion": "Na 88%"}, {"frequency_cm-1": 100, "symmetry": "A2u", "allowed_in": "infrared", "gruneisen_parameter": 1.3, "slope_cm-1_per_GPa": 4.3, "kinetic_energy_and_motion": "Na 72%, Ru 20%"}, {"frequency_cm-1": 117, "symmetry": "Eu", "allowed_in": "infrared", "gruneisen_parameter": 0.8, "slope_cm-1_per_GPa": 2.8, "kinetic_energy_and_motion": "Na 90%"}, {"frequency_cm-1": 121, "symmetry": "B2g", "allowed_in": "Raman", "gruneisen_parameter": 1.4, "slope_cm-1_per_GPa": 5.3, "kinetic_energy_and_motion": "Na 75%, Ru 23%"}, {"frequency_cm-1": 125, "symmetry": "Eg", "allowed_in": "Raman", "gruneisen_parameter": 1.7, "slope_cm-1_per_GPa": 6.9, "kinetic_energy_and_motion": "Na 92%"}, {"frequency_cm-1": 125, "symmetry": "B1u", "allowed_in": "neither Raman nor infrared", "gruneisen_parameter": 1.5, "slope_cm-1_per_GPa": 6.3, "kinetic_energy_and_motion": "Na 52%, Ru 46%"}, {"frequency_cm-1": 128, "symmetry": "B2u", "allowed_in": "neither Raman nor infrared", "gruneisen_parameter": 2.6, "slope_cm-1_per_GPa": 10.9, "kinetic_energy_and_motion": "Na 94%"}, {"frequency_cm-1": 129, "symmetry": "A2g", "allowed_in": "neither Raman nor infrared", "gruneisen_parameter": 1.0, "slope_cm-1_per_GPa": 4.3, "kinetic_energy_and_motion": "Na 78%, Ru 18%"}, {"frequency_cm-1": 139, "symmetry": "A2u", "allowed_in": "infrared", "gruneisen_parameter": 1.8, "slope_cm-1_per_GPa": 7.9, "kinetic_energy_and_motion": "Na 82%, Ru 16%"}, {"frequency_cm-1": 143, "symmetry": "Eg", "allowed_in": "Raman", "gruneisen_parameter": 2.1, "slope_cm-1_per_GPa": 9.7, "kinetic_energy_and_motion": "Na 83%, Ru 17%"}, {"frequency_cm-1": 143, "symmetry": "Eu", "allowed_in": "infrared", "gruneisen_parameter": 0.9, "slope_cm-1_per_GPa": 4.3, "kinetic_energy_and_motion": "Ru 80%, Na 15%; shifts RuH₇ groups"}, {"frequency_cm-1": 152, "symmetry": "A2g", "allowed_in": "neither Raman nor infrared", "gruneisen_parameter": 2.0, "slope_cm-1_per_GPa": 9.8, "kinetic_energy_and_motion": "Na 95%"}, {"frequency_cm-1": 156, "symmetry": "B1g", "allowed_in": "Raman", "gruneisen_parameter": 1.9, "slope_cm-1_per_GPa": 9.3, "kinetic_energy_and_motion": "Na 88%"}, {"frequency_cm-1": 159, "symmetry": "Eu", "allowed_in": "infrared", "gruneisen_parameter": 1.5, "slope_cm-1_per_GPa": 7.8, "kinetic_energy_and_motion": "Na 96%"}, {"frequency_cm-1": 163, "symmetry": "A1g", "allowed_in": "Raman", "gruneisen_parameter": 0.8, "slope_cm-1_per_GPa": 4.1, "kinetic_energy_and_motion": "Na 86%"}, {"frequency_cm-1": 171, "symmetry": "B1u", "allowed_in": "neither Raman nor infrared", "gruneisen_parameter": 1.3, "slope_cm-1_per_GPa": 7.2, "kinetic_energy_and_motion": "Na 99%"}, {"frequency_cm-1": 171, "symmetry": "B2g", "allowed_in": "Raman", "gruneisen_parameter": 0.89, "slope_cm-1_per_GPa": 4.9, "kinetic_energy_and_motion": "Ru 69%, Na 27%; shifts RuH₇ groups"}, {"frequency_cm-1": 182, "symmetry": "Eu", "allowed_in": "infrared", "gruneisen_parameter": 1.71, "slope_cm-1_per_GPa": 10.1, "kinetic_energy_and_motion": "Na 77%, Ru 22%"}, {"frequency_cm-1": 188, "symmetry": "A2g", "allowed_in": "neither Raman nor infrared", "gruneisen_parameter": 1.26, "slope_cm-1_per_GPa": 7.7, "kinetic_energy_and_motion": "Na 55%, Ru 43%"}, {"frequency_cm-1": 194, "symmetry": "B2g", "allowed_in": "Raman", "gruneisen_parameter": 1.33, "slope_cm-1_per_GPa": 8.4, "kinetic_energy_and_motion": "Na 97%"}, {"frequency_cm-1": 195, "symmetry": "B1g", "allowed_in": "Raman", "gruneisen_parameter": 1.58, "slope_cm-1_per_GPa": 10.0, "kinetic_energy_and_motion": "Na 79%, Ru 20%"}, {"frequency_cm-1": 196, "symmetry": "Eu", "allowed_in": "infrared", "gruneisen_parameter": 1.49, "slope_cm-1_per_GPa": 9.5, "kinetic_energy_and_motion": "Na 92%"}, {"frequency_cm-1": 198, "symmetry": "A1g", "allowed_in": "Raman", "gruneisen_parameter": 1.48, "slope_cm-1_per_GPa": 9.5, "kinetic_energy_and_motion": "Na 87%"}, {"frequency_cm-1": 220, "symmetry": "A1g", "allowed_in": "Raman", "gruneisen_parameter": 1.42, "slope_cm-1_per_GPa": 10.1, "kinetic_energy_and_motion": "Na 95%"}, {"frequency_cm-1": 226, "symmetry": "Eu", "allowed_in": "infrared", "gruneisen_parameter": 1.15, "slope_cm-1_per_GPa": 8.4, "kinetic_energy_and_motion": "Na 94%"}, {"frequency_cm-1": 256, "symmetry": "B2g", "allowed_in": "Raman", "gruneisen_parameter": 1.16, "slope_cm-1_per_GPa": 9.6, "kinetic_energy_and_motion": "Na 99%"}, {"frequency_cm-1": 315, "symmetry": "A1u", "allowed_in": "neither Raman nor infrared", "gruneisen_parameter": 2.06, "slope_cm-1_per_GPa": 21.0, "kinetic_energy_and_motion": "H 96%; turns RuH₇ groups"}, {"frequency_cm-1": 326, "symmetry": "Eg", "allowed_in": "Raman", "gruneisen_parameter": 1.94, "slope_cm-1_per_GPa": 20.5, "kinetic_energy_and_motion": "H 94%; turns RuH₇ groups"}, {"frequency_cm-1": 339, "symmetry": "B2u", "allowed_in": "neither Raman nor infrared", "gruneisen_parameter": 1.83, "slope_cm-1_per_GPa": 20.1, "kinetic_energy_and_motion": "H 94%; turns RuH₇ groups"}, {"frequency_cm-1": 377, "symmetry": "B1u", "allowed_in": "neither Raman nor infrared", "gruneisen_parameter": 1.48, "slope_cm-1_per_GPa": 18.2, "kinetic_energy_and_motion": "H 97%; turns RuH₇ groups"}, {"frequency_cm-1": 381, "symmetry": "Eg", "allowed_in": "Raman", "gruneisen_parameter": 1.49, "slope_cm-1_per_GPa": 18.4, "kinetic_energy_and_motion": "H 96%; turns RuH₇ groups"}, {"frequency_cm-1": 390, "symmetry": "A2u", "allowed_in": "infrared", "gruneisen_parameter": 1.45, "slope_cm-1_per_GPa": 18.4, "kinetic_energy_and_motion": "H 92%; turns RuH₇ groups"}, {"frequency_cm-1": 488, "symmetry": "B1g", "allowed_in": "Raman", "gruneisen_parameter": 1.58, "slope_cm-1_per_GPa": 25.1, "kinetic_energy_and_motion": "H 97%; turns RuH₇ groups"}, {"frequency_cm-1": 493, "symmetry": "Eu", "allowed_in": "infrared", "gruneisen_parameter": 1.63, "slope_cm-1_per_GPa": 26.2, "kinetic_energy_and_motion": "H 97%; turns RuH₇ groups"}, {"frequency_cm-1": 494, "symmetry": "A2g", "allowed_in": "neither Raman nor infrared", "gruneisen_parameter": 1.67, "slope_cm-1_per_GPa": 26.8, "kinetic_energy_and_motion": "H 97%; turns RuH₇ groups"}, {"frequency_cm-1": 629, "symmetry": "Eu", "allowed_in": "infrared", "gruneisen_parameter": 0.99, "slope_cm-1_per_GPa": 20.2, "kinetic_energy_and_motion": "H 98%; bends RuH₇ groups"}, {"frequency_cm-1": 630, "symmetry": "B1g", "allowed_in": "Raman", "gruneisen_parameter": 1.01, "slope_cm-1_per_GPa": 20.7, "kinetic_energy_and_motion": "H 99%; bends RuH₇ groups"}, {"frequency_cm-1": 630, "symmetry": "A2g", "allowed_in": "neither Raman nor infrared", "gruneisen_parameter": 0.96, "slope_cm-1_per_GPa": 19.5, "kinetic_energy_and_motion": "H 97%; bends RuH₇ groups"}, {"frequency_cm-1": 637, "symmetry": "A1u", "allowed_in": "neither Raman nor infrared", "gruneisen_parameter": 1.0, "slope_cm-1_per_GPa": 20.7, "kinetic_energy_and_motion": "H 100%; bends RuH₇ groups"}, {"frequency_cm-1": 641, "symmetry": "Eg", "allowed_in": "Raman", "gruneisen_parameter": 1.0, "slope_cm-1_per_GPa": 20.8, "kinetic_energy_and_motion": "H 100%; bends RuH₇ groups"}, {"frequency_cm-1": 642, "symmetry": "B2u", "allowed_in": "neither Raman nor infrared", "gruneisen_parameter": 1.01, "slope_cm-1_per_GPa": 21.0, "kinetic_energy_and_motion": "H 100%; bends RuH₇ groups"}, {"frequency_cm-1": 679, "symmetry": "Eg", "allowed_in": "Raman", "gruneisen_parameter": 0.66, "slope_cm-1_per_GPa": 14.7, "kinetic_energy_and_motion": "H 100%; bends RuH₇ groups"}, {"frequency_cm-1": 682, "symmetry": "A2u", "allowed_in": "infrared", "gruneisen_parameter": 0.65, "slope_cm-1_per_GPa": 14.3, "kinetic_energy_and_motion": "H 100%; bends RuH₇ groups"}, {"frequency_cm-1": 687, "symmetry": "B1u", "allowed_in": "neither Raman nor infrared", "gruneisen_parameter": 0.67, "slope_cm-1_per_GPa": 14.8, "kinetic_energy_and_motion": "H 100%; bends RuH₇ groups"}, {"frequency_cm-1": 702, "symmetry": "Eg", "allowed_in": "Raman", "gruneisen_parameter": 0.64, "slope_cm-1_per_GPa": 14.5, "kinetic_energy_and_motion": "H 98%; bends RuH₇ groups"}, {"frequency_cm-1": 709, "symmetry": "B1u", "allowed_in": "neither Raman nor infrared", "gruneisen_parameter": 0.64, "slope_cm-1_per_GPa": 14.8, "kinetic_energy_and_motion": "H 98%; bends RuH₇ groups"}, {"frequency_cm-1": 711, "symmetry": "A2u", "allowed_in": "infrared", "gruneisen_parameter": 0.64, "slope_cm-1_per_GPa": 14.8, "kinetic_energy_and_motion": "H 98%; bends RuH₇ groups"}, {"frequency_cm-1": 757, "symmetry": "A1g", "allowed_in": "Raman", "gruneisen_parameter": 0.61, "slope_cm-1_per_GPa": 14.9, "kinetic_energy_and_motion": "H 98%; bends RuH₇ groups"}, {"frequency_cm-1": 764, "symmetry": "Eu", "allowed_in": "infrared", "gruneisen_parameter": 0.62, "slope_cm-1_per_GPa": 15.2, "kinetic_energy_and_motion": "H 99%; bends RuH₇ groups"}, {"frequency_cm-1": 782, "symmetry": "B2g", "allowed_in": "Raman", "gruneisen_parameter": 0.73, "slope_cm-1_per_GPa": 18.5, "kinetic_energy_and_motion": "H 99%; bends RuH₇ groups"}, {"frequency_cm-1": 783, "symmetry": "A1u", "allowed_in": "neither Raman nor infrared", "gruneisen_parameter": 0.52, "slope_cm-1_per_GPa": 13.2, "kinetic_energy_and_motion": "H 100%; bends RuH₇ groups"}, {"frequency_cm-1": 783, "symmetry": "B2u", "allowed_in": "neither Raman nor infrared", "gruneisen_parameter": 0.54, "slope_cm-1_per_GPa": 13.6, "kinetic_energy_and_motion": "H 100%; bends RuH₇ groups"}, {"frequency_cm-1": 784, "symmetry": "Eg", "allowed_in": "Raman", "gruneisen_parameter": 0.54, "slope_cm-1_per_GPa": 13.6, "kinetic_energy_and_motion": "H 100%; bends RuH₇ groups"}, {"frequency_cm-1": 808, "symmetry": "Eu", "allowed_in": "infrared", "gruneisen_parameter": 0.87, "slope_cm-1_per_GPa": 22.8, "kinetic_energy_and_motion": "H 98%; bends RuH₇ groups"}, {"frequency_cm-1": 808, "symmetry": "A1g", "allowed_in": "Raman", "gruneisen_parameter": 0.89, "slope_cm-1_per_GPa": 23.2, "kinetic_energy_and_motion": "H 98%; bends RuH₇ groups"}, {"frequency_cm-1": 822, "symmetry": "B2g", "allowed_in": "Raman", "gruneisen_parameter": 0.74, "slope_cm-1_per_GPa": 19.7, "kinetic_energy_and_motion": "H 98%; bends RuH₇ groups"}, {"frequency_cm-1": 855, "symmetry": "A2g", "allowed_in": "neither Raman nor infrared", "gruneisen_parameter": 0.63, "slope_cm-1_per_GPa": 17.5, "kinetic_energy_and_motion": "H 99%; bends RuH₇ groups"}, {"frequency_cm-1": 856, "symmetry": "Eu", "allowed_in": "infrared", "gruneisen_parameter": 0.66, "slope_cm-1_per_GPa": 18.2, "kinetic_energy_and_motion": "H 99%; bends RuH₇ groups"}, {"frequency_cm-1": 856, "symmetry": "B1g", "allowed_in": "Raman", "gruneisen_parameter": 0.66, "slope_cm-1_per_GPa": 18.3, "kinetic_energy_and_motion": "H 99%; bends RuH₇ groups"}, {"frequency_cm-1": 869, "symmetry": "B1g", "allowed_in": "Raman", "gruneisen_parameter": 0.69, "slope_cm-1_per_GPa": 19.5, "kinetic_energy_and_motion": "H 98%; bends RuH₇ groups"}, {"frequency_cm-1": 873, "symmetry": "Eu", "allowed_in": "infrared", "gruneisen_parameter": 0.68, "slope_cm-1_per_GPa": 19.4, "kinetic_energy_and_motion": "H 98%; bends RuH₇ groups"}, {"frequency_cm-1": 883, "symmetry": "A2g", "allowed_in": "neither Raman nor infrared", "gruneisen_parameter": 0.68, "slope_cm-1_per_GPa": 19.6, "kinetic_energy_and_motion": "H 97%; bends RuH₇ groups"}, {"frequency_cm-1": 974, "symmetry": "Eg", "allowed_in": "Raman", "gruneisen_parameter": 0.34, "slope_cm-1_per_GPa": 10.7, "kinetic_energy_and_motion": "H 100%; bends RuH₇ groups"}, {"frequency_cm-1": 976, "symmetry": "B1u", "allowed_in": "neither Raman nor infrared", "gruneisen_parameter": 0.34, "slope_cm-1_per_GPa": 10.9, "kinetic_energy_and_motion": "H 100%; bends RuH₇ groups"}, {"frequency_cm-1": 976, "symmetry": "A2u", "allowed_in": "infrared", "gruneisen_parameter": 0.34, "slope_cm-1_per_GPa": 10.8, "kinetic_energy_and_motion": "H 100%; bends RuH₇ groups"}, {"frequency_cm-1": 1006, "symmetry": "Eu", "allowed_in": "infrared", "gruneisen_parameter": 0.37, "slope_cm-1_per_GPa": 12.0, "kinetic_energy_and_motion": "H 100%; bends RuH₇ groups"}, {"frequency_cm-1": 1009, "symmetry": "A1g", "allowed_in": "Raman", "gruneisen_parameter": 0.37, "slope_cm-1_per_GPa": 12.2, "kinetic_energy_and_motion": "H 100%; bends RuH₇ groups"}, {"frequency_cm-1": 1010, "symmetry": "B2g", "allowed_in": "Raman", "gruneisen_parameter": 0.38, "slope_cm-1_per_GPa": 12.6, "kinetic_energy_and_motion": "H 100%; bends RuH₇ groups"}, {"frequency_cm-1": 1381, "symmetry": "Eu", "allowed_in": "infrared", "gruneisen_parameter": 0.21, "slope_cm-1_per_GPa": 9.2, "kinetic_energy_and_motion": "H 98%; stretches Ru–H antisymmetrically"}, {"frequency_cm-1": 1388, "symmetry": "B1g", "allowed_in": "Raman", "gruneisen_parameter": 0.24, "slope_cm-1_per_GPa": 10.9, "kinetic_energy_and_motion": "H 98%; stretches Ru–H antisymmetrically"}, {"frequency_cm-1": 1485, "symmetry": "A2g", "allowed_in": "neither Raman nor infrared", "gruneisen_parameter": 0.21, "slope_cm-1_per_GPa": 10.1, "kinetic_energy_and_motion": "H 99%; stretches Ru–H antisymmetrically"}, {"frequency_cm-1": 1715, "symmetry": "Eu", "allowed_in": "infrared", "gruneisen_parameter": 0.15, "slope_cm-1_per_GPa": 8.1, "kinetic_energy_and_motion": "H 100%; stretches Ru–H"}, {"frequency_cm-1": 1722, "symmetry": "B2g", "allowed_in": "Raman", "gruneisen_parameter": 0.15, "slope_cm-1_per_GPa": 8.5, "kinetic_energy_and_motion": "H 100%; stretches Ru–H"}, {"frequency_cm-1": 1727, "symmetry": "A1g", "allowed_in": "Raman", "gruneisen_parameter": 0.15, "slope_cm-1_per_GPa": 8.2, "kinetic_energy_and_motion": "H 100%; stretches Ru–H"}, {"frequency_cm-1": 1774, "symmetry": "Eg", "allowed_in": "Raman", "gruneisen_parameter": 0.19, "slope_cm-1_per_GPa": 11.0, "kinetic_energy_and_motion": "H 98%; stretches Ru–H antisymmetrically"}, {"frequency_cm-1": 1794, "symmetry": "Eu", "allowed_in": "infrared", "gruneisen_parameter": 0.23, "slope_cm-1_per_GPa": 13.1, "kinetic_energy_and_motion": "H 97%; stretches Ru–H antisymmetrically"}, {"frequency_cm-1": 1796, "symmetry": "A1g", "allowed_in": "Raman", "gruneisen_parameter": 0.23, "slope_cm-1_per_GPa": 13.5, "kinetic_energy_and_motion": "H 97%; stretches Ru–H antisymmetrically"}, {"frequency_cm-1": 1801, "symmetry": "A2u", "allowed_in": "infrared", "gruneisen_parameter": 0.21, "slope_cm-1_per_GPa": 12.5, "kinetic_energy_and_motion": "H 98%; stretches Ru–H antisymmetrically"}, {"frequency_cm-1": 1806, "symmetry": "B1u", "allowed_in": "neither Raman nor infrared", "gruneisen_parameter": 0.21, "slope_cm-1_per_GPa": 12.5, "kinetic_energy_and_motion": "H 98%; stretches Ru–H antisymmetrically"}, {"frequency_cm-1": 1846, "symmetry": "B2g", "allowed_in": "Raman", "gruneisen_parameter": 0.21, "slope_cm-1_per_GPa": 12.7, "kinetic_energy_and_motion": "H 98%; stretches Ru–H antisymmetrically"}, {"frequency_cm-1": 1903, "symmetry": "B2g", "allowed_in": "Raman", "gruneisen_parameter": 0.2, "slope_cm-1_per_GPa": 12.1, "kinetic_energy_and_motion": "H 100%; stretches Ru–H"}, {"frequency_cm-1": 1906, "symmetry": "Eu", "allowed_in": "infrared", "gruneisen_parameter": 0.2, "slope_cm-1_per_GPa": 12.2, "kinetic_energy_and_motion": "H 100%; stretches Ru–H"}, {"frequency_cm-1": 1917, "symmetry": "A1g", "allowed_in": "Raman", "gruneisen_parameter": 0.2, "slope_cm-1_per_GPa": 12.3, "kinetic_energy_and_motion": "H 100%; stretches Ru–H"}, {"frequency_cm-1": 1969, "symmetry": "Eg", "allowed_in": "Raman", "gruneisen_parameter": 0.45, "slope_cm-1_per_GPa": 28.5, "kinetic_energy_and_motion": "H 99%; stretches Ru–H antisymmetrically"}, {"frequency_cm-1": 1971, "symmetry": "B1u", "allowed_in": "neither Raman nor infrared", "gruneisen_parameter": 0.44, "slope_cm-1_per_GPa": 28.2, "kinetic_energy_and_motion": "H 99%; stretches Ru–H antisymmetrically"}, {"frequency_cm-1": 1971, "symmetry": "A2u", "allowed_in": "infrared", "gruneisen_parameter": 0.44, "slope_cm-1_per_GPa": 28.1, "kinetic_energy_and_motion": "H 99%; stretches Ru–H antisymmetrically"}, {"frequency_cm-1": 2083, "symmetry": "A1g", "allowed_in": "Raman", "gruneisen_parameter": 0.38, "slope_cm-1_per_GPa": 25.5, "kinetic_energy_and_motion": "H 100%; stretches Ru–H"}, {"frequency_cm-1": 2084, "symmetry": "Eu", "allowed_in": "infrared", "gruneisen_parameter": 0.38, "slope_cm-1_per_GPa": 25.4, "kinetic_energy_and_motion": "H 100%; stretches Ru–H"}, {"frequency_cm-1": 2086, "symmetry": "B2g", "allowed_in": "Raman", "gruneisen_parameter": 0.38, "slope_cm-1_per_GPa": 25.4, "kinetic_energy_and_motion": "H 100%; stretches Ru–H"}], "bulk_modulus_GPa": 31, "percent_change_of_axes_for_1_percent_of_volume": {"a": 0.34, "c": 0.33}}, "structure": {"cell": {"a": 9.477, "c": 5.244}, "sites": [["Na", "4f", 0.1158, 0.1158, 0], ["Na", "8i", 0.2003, 0.4663, 0], ["Ru", "4g", 0.2018, 0.7982, 0], ["H", "4g", 0.3248, 0.6752, 0], ["H", "8i", 0.0688, 0.6747, 0], ["H", "8j", 0.2577, 0.2577, 0.207], ["H", "8j", 0.3955, 0.3955, 0.3027]], "relaxed_in": "r²SCAN", "starting_structure": "a measured one, of the deuterated compound, from the Crystallography Open Database"}, "ground_state": {"method": "r²SCAN", "program": "dft", "energy_above_hull_meV_per_atom": 0, "magnetic_order": "none"}, "notes_on_the_results": {"notes": ["A separate calculation of its harmonic spectrum, by frozen waves, found no imaginary mode at its own wavevectors."]}, "run_times": {"this_property": ["r²SCAN relaxation in a fixed cell, 5 runs (44 atoms, 80 k-points): from 11 s (1 step) to 24 s (5 steps) on 16 vCPUs (AMD EPYC), summing to 87 s.", "r²SCAN DFPT Γ-point phonons with their ground state, 3 runs (44 atoms, 45 k-points): 41 s to 2.4 min each on 16 vCPUs, summing to 4.4 min.", "Together these used 94 vCPU-minutes."]}}